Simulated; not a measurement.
{"formula": "YZrCo8B2", "space_group": "Cmmm", "property": "electric field gradients and quadrupole couplings", "method": {"name": "r²SCAN", "program": "dft", "known_error": "In our tests on 74 crystals, none a known magnet or with a U, 83 quadrupole couplings lay typically 10% from the measured ones, but small ones can be far off, and in four salts with nearly degenerate d orbitals Fe's Mössbauer splittings were mostly 1.6 to 3 times too large."}, "notes": ["The gradients are for atoms at rest. Vzz is the tensor's principal value of largest size. A coupling is the size of eQVzz/h, for the isotope's tabulated quadrupole moment Q (Stone, IAEA, INDC(NDS)-0833, 2021). A site's number counts its element's sites in the structure's order.", "The gradients are those of the magnetic state, whose order, uneven filling of the orbitals or slight distortion can give a site a gradient or an asymmetry that the structure's symmetry forbids. Where it makes a site's atoms differ, the largest is given. An NQR line leaves out the hyperfine field of that order, which would split it.", "The remaining notes are on the crystal's structure and ground state.", "r²SCAN puts the magnetic metals Cr, Fe and Co too low in energy beside many of their compounds, so one that has been made can seem unstable, most of all where that element is among its competing phases.", "r²SCAN can give a metal moments that are too large, or that the real one lacks, and can choose the wrong order."], "caution": "Some of these results are doubtful; see the notes after them.", "values": {"sites": {"Y": {"Vzz_1e21_V_per_m2": 4.53, "asymmetry": 0.34}, "Zr": {"Vzz_1e21_V_per_m2": 4.17, "asymmetry": 0.75, "isotope": "91Zr", "quadrupole_coupling_size_MHz": 17.7, "highest_NQR_line_MHz": 4.89}, "Co1": {"Vzz_1e21_V_per_m2": -3.8, "asymmetry": 0.95, "isotope": "59Co", "quadrupole_coupling_size_MHz": 38.6, "highest_NQR_line_MHz": 7.46}, "Co2": {"Vzz_1e21_V_per_m2": 2.99, "asymmetry": 0.65, "isotope": "59Co", "quadrupole_coupling_size_MHz": 30.4, "highest_NQR_line_MHz": 6.22}, "Co3": {"Vzz_1e21_V_per_m2": 2.1, "asymmetry": 0.85, "isotope": "59Co", "quadrupole_coupling_size_MHz": 21.3, "highest_NQR_line_MHz": 4.21}, "B": {"Vzz_1e21_V_per_m2": -0.46, "asymmetry": 0.45, "Vzz_axis": "along c", "isotope": "11B", "quadrupole_coupling_size_MHz": 0.452, "highest_NQR_line_MHz": 0.234}}}, "structure": {"cell": {"a": 5.025, "b": 8.43, "c": 6.802}, "sites": [["Y", "2a", 0, 0, 0], ["Zr", "2d", 0, 0, 0.5], ["Co", "4i", 0, 0.3311, 0], ["Co", "4l", 0, 0.5, 0.2825], ["Co", "8m", 0.25, 0.25, 0.2892], ["B", "4j", 0, 0.3328, 0.5]], "relaxed_in": "r²SCAN", "starting_structure": "a calculated one, made by putting other elements into a structure from the Materials Project or the Crystallography Open Database and relaxing it with the learned potential PET-OMat"}, "ground_state": {"method": "r²SCAN", "program": "dft", "energy_above_hull_meV_per_atom": 91, "magnetic_order": "antiferromagnetic"}, "notes_on_the_results": {"notes": ["By Löwdin's projections, B's p orbital along the axis of Vzz holds 1.01 electrons, and the two across it 0.94 each on average. These counts move charge from anions to cations, so they compare only between sites with like neighbours, and to about 0.03 electron. In our tests an imbalance of under 0.2 electron followed the gradient poorly.", "At Y, Zr, Co1, Co2 and Co3, a coarser mesh of k-points may change the gradient by up to a quarter, or by 0.04 × 10²¹ V/m² where it is small.", "Where the asymmetry is near 1, Vzz's sign and axis say little."]}, "run_times": {"this_property": ["r²SCAN single point with electric field gradients, 2 runs (24 atoms, spin-polarised): 76 s (324 k-points) and 2.2 min (720 k-points) on 16 vCPUs (AMD EPYC).", "r²SCAN single point (24 atoms, 336 k-points, spin-polarised): 1.9 min on 16 vCPUs (AMD EPYC).", "Together these used 86 vCPU-minutes."]}}